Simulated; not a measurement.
{"formula": "Hf3ZrZn4", "space_group": "P4/mmm", "property": "plasma frequency and Fermi velocity", "method": {"name": "r²SCAN", "program": "The DFT code and BoltzTraP2 26.3.1", "known_error": "In our tests on 28 metals, its plasma frequencies missed the measured ones by 13% in the median and were mostly too high, most of all in the magnets Fe and FeSn, at 1.7 and 2.6 times the measured."}, "notes": ["BoltzTraP2 interpolated the bands from 2310 irreducible k-points. The sums over the Fermi surface are at 300 K, without spin–orbit coupling. The plasma frequency is Drude's, unscreened. All electrons are taken to have one mean free path λ, which isn't calculated. Correlations that make electrons heavier are left out."], "values": {"plasma_frequency_eV": 2.29, "rms_fermi_velocity_1e5_m_per_s": 4.16, "resistivity_times_mean_free_path_1e-16_ohm_m2": 41.2, "lowest_plasma_frequency_eV": 2.04, "highest_plasma_frequency_eV": 2.4, "resistivity_times_mean_free_path_along_best_axis_1e-16_ohm_m2": 38.4, "resistivity_times_mean_free_path_along_worst_axis_1e-16_ohm_m2": 48.3}, "structure": {"cell": {"a": 3.287, "c": 13.178}, "sites": [["Hf", "1a", 0, 0, 0], ["Hf", "2g", 0, 0, 0.2482], ["Zr", "1b", 0, 0, 0.5], ["Zn", "2h", 0.5, 0.5, 0.1242], ["Zn", "2h", 0.5, 0.5, 0.3706]], "relaxed_in": "r²SCAN", "starting_structure": "a calculated one from the Alexandria database"}, "ground_state": {"method": "r²SCAN", "program": "dft", "energy_above_hull_meV_per_atom": 20, "magnetic_order": "none"}, "notes_on_the_results": {"notes": ["The plasma frequency is 2.40 eV in the ab plane and 2.04 along c, with a root mean square of 2.29. On their own k-mesh, these sums have 0.21 states per eV and atom at the Fermi level.", "The resistivity times λ is 38.4 × 10⁻¹⁶ Ω m² in the ab plane and 48.3 along c, with a harmonic mean of 41.2."]}, "run_times": {"this_property": ["r²SCAN single point with band energies, 2 runs (8 atoms, 288 k-points): 18 s (bands at 70 k-points) and 21 s (bands at 156 k-points) on 4 vCPUs (AMD EPYC).", "r²SCAN single point with band energies, 7 runs (8 atoms, 288 k-points): from 14 s (bands at 320 k-points) to 41 s (bands at 2,310 k-points) on 16 vCPUs (AMD EPYC), summing to 2.3 min.", "BoltzTraP2, band interpolation and Boltzmann transport, 5 runs (8 atoms, 6 bands): from 4 s (156 irreducible k-points) to 62 s (2,310 irreducible k-points) on 4 vCPUs (AMD EPYC), summing to 86 s.", "Together these used 45 vCPU-minutes."]}}